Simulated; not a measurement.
{"formula": "Sr7Ca2Al3O12F3", "space_group": "P1", "property": "relaxed structure and formation energy", "method": {"name": "r²SCAN", "program": "dft", "known_error": "On oxides and halides in our tests, it missed measured formation enthalpies by 0.07 eV per atom and volumes by 1% on average. Its competing phases and elements may have used any of our builds. Put on one zero, their energies agreed within 0.13 meV per atom in nine of ten, but about one magnetic run in fifty ended in another state."}, "notes": ["A learned potential took the relaxation's first steps, and DFT finished it. No distortion of lower symmetry was looked for, except any that an order of spins or orbitals brings, so the crystal may be unstable against one.", "The hull is built from a list of measured and predicted phases of these elements, in the same method. Most of those were relaxed by a learned potential and then loosely by DFT, which in a few left the potential's cell as it was.", "A label such as Sr1 counts that element's sites, in the structure's order.", "Our list of phases has no other structure of this formula, so none was compared.", "The relaxed crystal is itself among the listed phases, one from the Materials Project.", "The gap in r²SCAN is typically 20 to 30% too narrow, by our tests."], "caution": "Some of these results are doubtful; see the notes after them.", "values": {"formation_energy_eV_per_atom": -3.368, "energy_above_hull_meV_per_atom": 11, "cohesive_energy_eV_per_atom": 5.75, "band_gap_eV": 5.17, "density_g_per_cm3": 4.61, "volume_Å3_per_atom": 13.65, "magnetic_order": "none", "dimensions_of_bonding": 3, "is_polar": true, "nearest_neighbours_Å": {"Al–O": 1.76, "Ca–O": 2.32, "Ca–F": 2.42, "Sr–O": 2.42, "Sr–F": 2.45}, "neighbours": {"Sr1, Sr2, Sr5, Sr6, Sr10 and Sr11": "2 F at 2.72 to 2.80 Å and 8 O at 2.71 to 2.88 Å", "Sr3, Sr4, Sr7, Sr8, Sr9, Sr12, Sr13 and Sr14": "6 O at 2.42 to 2.68 Å and 2 F at 2.45 to 2.57 Å", "Ca1 and Ca4": "6 O at 2.32 to 2.64 Å and 2 F at 2.44 to 2.51 Å", "Ca2 and Ca3": "6 O (2 at 2.32 to 2.35 and 4 at 2.64 to 2.69 Å) and 2 F at 2.42 to 2.47 Å", "Al1, Al2, Al3, Al4, Al5 and Al6": "4 O at 1.76 to 1.79 Å [AlO₄ tetrahedron, angles 98 to 115°]", "O1, O12, O17 and O20": "1 Al at 1.76 to 1.77 Å and 5 Sr at 2.42 to 2.85 Å", "O2, O4, O10, O11, O14, O15, O19 and O23": "1 Al at 1.77 to 1.79 Å, 4 Sr at 2.43 to 2.88 Å and 1 Ca at 2.36 to 2.65 Å", "O3, O7, O18 and O22": "1 Al at 1.76 Å, 3 Sr (1 at 2.42 to 2.43 and 2 at 2.78 to 2.83 Å) and 2 Ca at 2.55 to 2.64 Å", "O5, O8, O9, O13, O16, O21 and O24": "1 Al at 1.78 to 1.79 Å, 1 Ca at 2.32 to 2.36 Å and 4 Sr at 2.63 to 2.83 Å", "O6": "1 Al at 1.77 Å, 4 Sr at 2.44 to 2.83 Å and 1 Ca at 2.69 Å", "F1, F2, F3 and F6": "1 Ca at 2.42 to 2.44 Å and 5 Sr at 2.47 to 2.80 Å", "F4 and F5": "4 Sr at 2.45 to 2.77 Å and 2 Ca at 2.47 to 2.51 Å"}, "shortest_distances_of_other_pairs_Å": {"Ca–Al": 3.13, "Ca–Ca": 3.14, "Sr–Al": 3.16, "Sr–Ca": 3.16, "Sr–Sr": 3.18}, "lowest_mixture_of_other_formulas": [{"formula": "Sr3AlO4F", "space_group": "I4/mcm", "share_of_atoms": 0.667, "formation_energy_eV_per_atom": -3.352, "structure_is_from": "the Materials Project"}, {"formula": "CaO", "space_group": "Fm-3m", "share_of_atoms": 0.148, "formation_energy_eV_per_atom": -3.219, "structure_is_from": "the Materials Project"}, {"formula": "Sr2Al3O6F", "space_group": "P-1", "share_of_atoms": 0.148, "formation_energy_eV_per_atom": -3.451, "structure_is_by_analogy": true}, {"formula": "SrF2", "space_group": "Fm-3m", "share_of_atoms": 0.037, "formation_energy_eV_per_atom": -4.24, "structure_is_from": "the Materials Project"}], "energy_above_that_mixture_meV_per_atom": 11}, "structure": {"cell": {"a": 6.671, "b": 7.239, "c": 17.315, "alpha": 82.13, "beta": 89.27, "gamma": 63.03}, "sites": [["Sr", "1a", 0, 0, 0], ["Sr", "1a", 0.0033, 1.0014, 0.4964], ["Sr", "1a", 0.1072, 0.442, 0.0276], ["Sr", "1a", 0.221, 0.8863, 0.8055], ["Sr", "1a", 0.337, 0.3307, 0.3297], ["Sr", "1a", 0.3342, 0.3339, 0.8315], ["Sr", "1a", 0.4459, 0.7768, 0.358], ["Sr", "1a", 0.444, 0.4407, 0.5262], ["Sr", "1a", 0.5578, 0.2179, 0.1382], ["Sr", "1a", 0.6667, 0.6641, 0.1654], ["Sr", "1a", 0.668, 0.6681, 0.6638], ["Sr", "1a", 0.7754, 0.1101, 0.6928], ["Sr", "1a", 0.7732, 0.7744, 0.8617], ["Sr", "1a", 0.8913, 0.554, 0.4701], ["Ca", "1a", 0.1123, 0.1105, 0.1928], ["Ca", "1a", 0.2172, 0.2167, 0.64], ["Ca", "1a", 0.5495, 0.5474, 0.9739], ["Ca", "1a", 0.8892, 0.8853, 0.304], ["Al", "1a", 0.1675, 0.6636, 0.1655], ["Al", "1a", 0.1661, 0.666, 0.6651], ["Al", "1a", 0.4945, 0.997, 0.0012], ["Al", "1a", 0.5018, 0.9984, 0.4974], ["Al", "1a", 0.8317, 0.3314, 0.8323], ["Al", "1a", 0.8392, 0.3328, 0.3296], ["O", "1a", 0.0005, 0.708, 0.7475], ["O", "1a", 0.0439, 0.6204, 0.5846], ["O", "1a", 0.0958, 0.1, 0.3404], ["O", "1a", 0.14, 0.4273, 0.1797], ["O", "1a", 0.1959, 0.9009, 0.6504], ["O", "1a", 0.2412, 0.2276, 0.4844], ["O", "1a", 0.288, 0.7074, 0.2467], ["O", "1a", 0.3274, 0.0408, 0.0839], ["O", "1a", 0.3327, 0.6223, 0.082], ["O", "1a", 0.3736, 0.9513, 0.9204], ["O", "1a", 0.4215, 0.4316, 0.6792], ["O", "1a", 0.4745, 0.7651, 0.511], ["O", "1a", 0.5265, 0.2308, 0.9857], ["O", "1a", 0.5711, 0.5607, 0.8207], ["O", "1a", 0.6172, 0.0394, 0.5808], ["O", "1a", 0.6695, 0.9595, 0.4143], ["O", "1a", 0.6768, 0.3704, 0.4129], ["O", "1a", 0.7187, 0.2872, 0.2488], ["O", "1a", 0.7505, 0.763, 0.0156], ["O", "1a", 0.8031, 0.0988, 0.8454], ["O", "1a", 0.8642, 0.5701, 0.3161], ["O", "1a", 0.9119, 0.8974, 0.1543], ["O", "1a", 0.9487, 0.3716, 0.9155], ["O", "1a", 0.9991, 0.2923, 0.7491], ["F", "1a", 0.1615, 0.6719, 0.4123], ["F", "1a", 0.1725, 0.6598, 0.9174], ["F", "1a", 0.4912, 0.0031, 0.7469], ["F", "1a", 0.5032, 0.9979, 0.2485], ["F", "1a", 0.8319, 0.3295, 0.082], ["F", "1a", 0.8427, 0.3284, 0.5831]], "relaxed_in": "r²SCAN", "before_relaxation": {"source": "a calculated one from the Materials Project", "space_group": "P1", "cell": {"a": 6.744, "b": 7.309, "c": 17.496, "alpha": 82.16, "beta": 89.23, "gamma": 63.04}, "sites": [["Sr", "1a", 0, 0, 0], ["Sr", "1a", 0.0001, 0.9997, 0.499], ["Sr", "1a", 0.1073, 0.4434, 0.0276], ["Sr", "1a", 0.223, 0.8863, 0.8059], ["Sr", "1a", 0.3324, 0.3315, 0.3321], ["Sr", "1a", 0.3336, 0.3331, 0.8324], ["Sr", "1a", 0.4407, 0.7782, 0.3595], ["Sr", "1a", 0.4423, 0.4418, 0.5278], ["Sr", "1a", 0.558, 0.2186, 0.1396], ["Sr", "1a", 0.6656, 0.6653, 0.1663], ["Sr", "1a", 0.667, 0.6666, 0.6656], ["Sr", "1a", 0.7745, 0.1106, 0.6937], ["Sr", "1a", 0.7753, 0.7754, 0.8617], ["Sr", "1a", 0.8893, 0.5534, 0.4721], ["Ca", "1a", 0.112, 0.1113, 0.1931], ["Ca", "1a", 0.2166, 0.2163, 0.6408], ["Ca", "1a", 0.5498, 0.5491, 0.9744], ["Ca", "1a", 0.8855, 0.8853, 0.3063], ["Al", "1a", 0.1653, 0.6652, 0.1665], ["Al", "1a", 0.1661, 0.6655, 0.6661], ["Al", "1a", 0.4968, 0.9986, 0.0008], ["Al", "1a", 0.4994, 0.9989, 0.4994], ["Al", "1a", 0.8326, 0.3324, 0.8329], ["Al", "1a", 0.8348, 0.3317, 0.3317], ["O", "1a", 0.0012, 0.7068, 0.7486], ["O", "1a", 0.0436, 0.6209, 0.5856], ["O", "1a", 0.09, 0.099, 0.3441], ["O", "1a", 0.1379, 0.4281, 0.1804], ["O", "1a", 0.1943, 0.9016, 0.652], ["O", "1a", 0.2396, 0.2282, 0.4873], ["O", "1a", 0.2831, 0.7105, 0.2477], ["O", "1a", 0.3299, 0.0413, 0.084], ["O", "1a", 0.3326, 0.6229, 0.083], ["O", "1a", 0.3762, 0.9544, 0.9199], ["O", "1a", 0.4214, 0.432, 0.6801], ["O", "1a", 0.4718, 0.7655, 0.5133], ["O", "1a", 0.5265, 0.2342, 0.986], ["O", "1a", 0.5731, 0.5618, 0.821], ["O", "1a", 0.6175, 0.0396, 0.582], ["O", "1a", 0.6661, 0.9584, 0.4159], ["O", "1a", 0.6696, 0.3722, 0.4145], ["O", "1a", 0.7158, 0.2858, 0.2509], ["O", "1a", 0.7529, 0.7658, 0.0143], ["O", "1a", 0.8049, 0.099, 0.8465], ["O", "1a", 0.8612, 0.5692, 0.3184], ["O", "1a", 0.9097, 0.8976, 0.1546], ["O", "1a", 0.9506, 0.373, 0.9155], ["O", "1a", 0.9996, 0.2915, 0.7494], ["F", "1a", 0.1599, 0.6695, 0.4142], ["F", "1a", 0.1732, 0.6624, 0.9177], ["F", "1a", 0.493, 0.0027, 0.7477], ["F", "1a", 0.4988, 0.9986, 0.2497], ["F", "1a", 0.8319, 0.3316, 0.083], ["F", "1a", 0.8398, 0.3293, 0.5843]]}}, "notes_on_the_results": {"notes": ["Through its 6 to 8 O and 2 F, each Sr shares faces with 4 to 8 Sr and 1 to 4 Ca, edges with 0 to 4 Sr and 2 to 4 Al, and corners with 4 to 8 Sr, 0 to 4 Ca and 0 to 2 Al. Through its 6 O and 2 F, each Ca shares faces with 8 to 9 Sr and 0 to 1 Ca, edges with 2 Al, and corners with 4 to 6 Sr, 0 to 2 Ca and 2 Al. Through its 4 O, each Al shares edges with 6 to 7 Sr and 1 to 2 Ca, and corners with 2 to 3 Sr and 1 to 2 Ca.", "The formation energy is relative to fcc Sr (ferromagnetic in r²SCAN, unlike the real metal; the moments lower that metal by about 8 meV per Sr atom), fcc Ca, fcc Al, O₂ molecules and F₂ molecules.", "No moments survive from a start with parallel spins.", "Whether the band gap is direct is left open, since the calculated cell is nearly 3 copies of a smaller one, whose bands it folds together."]}, "run_times": {"relaxation_and_ground_state": ["The learned potential PET-MAD, first guess at the structure, which DFT may not use (54 atoms): 25 s on 4 vCPUs (AMD EPYC).", "r²SCAN single point, 2 runs (54 atoms): 29 s (16 k-points, spin-polarised) and 51 s (60 k-points) on 16 vCPUs (AMD EPYC).", "r²SCAN relaxation (54 atoms, 16 k-points, 5 steps): 30 s on 16 vCPUs (AMD EPYC).", "r²SCAN single point with band energies, 2 runs (54 atoms, 16 k-points): 57 s (bands at 37 k-points) and 70 s (bands at 55 k-points) on 16 vCPUs (AMD EPYC).", "Together these used 65 vCPU-minutes."]}}